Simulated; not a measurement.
{"fragment": "H", "formula": "H", "covered_by": "H*, 6 in the cell, or 5.5 a nm²", "face": "Ir(211)", "about": "Part of a network of reactions for the thermal atomic layer deposition of Ir on itself. The slab was cut from the crystal at rev-vdW-DF2's lattice (a = 3.859 Å), and is 8.5 Å thick, with its lowest 50% of atoms held. It has (111) terraces three atoms wide, between (100) steps. In rev-vdW-DF2's tests of this slab with Cl, CO and an adatom, a finer k-mesh than the energies' moved an energy of adsorption by up to 0.008 eV (0.4%), a wider cell (where the site was the same) by 0.009 eV (0.5%), and more held layers by 0.02 eV (1.2%), where the percentages are of those energies' mean size.", "method": "Plane-wave PAW DFT in our DFT code. rev-vdW-DF2 made the structures and vibrations, from starts that learned potentials proposed, and r²SCAN+rVV10, optB88-vdW and RPBE are single points on those structures. optB88-vdW is close kin to rev-vdW-DF2, so their agreement shows little. RPBE has no dispersion, so it binds large fragments too weakly, to the slab and to each other. A star marks what is adsorbed. Energies are electronic, with no zero-point energy unless they say so. PET-MAD ran with D3 dispersion. The slab is Ir72, with its lowest 36 atoms held, in a cell of 1.09 nm² by 22.5 Å, with a dipole correction. Its k-mesh is 2×2 shifted for structures and 3×3 shifted for energies, which are extrapolated from a Gaussian smearing of 0.2 eV. Each energy had a search for lower electronic states. rev-vdW-DF2's also tested for a magnet, and the other methods have spin only where it found one. In a bond or a structure the slab's atoms are marked (s) and the layer's (l), and z is from the slab's highest atom under the layer alone. Atoms count as bonded within 1.22 times the sum of their covalent radii plus 0.1 Å, and hollows of different stacking aren't told apart. Wavenumbers are with the slab held still, so by the reduced mass the stretch of a bond to one of its atoms is too low, by up to about half where that atom is much the lighter. The layer is held still too, so the stretch of a heavy atom's bond to one of its light atoms can be several times too low. The layer's copies are spectators, and whatever the equation names is added to them. Every structure has that same count, which stay whole on the slab but are arranged anew, and its energy is taken against the layer alone, as its own search arranged it, which needn't be the lowest way. What is added can squeeze the spectators into the rest of a small cell, which can cost more than on a wide face at this coverage. Only a metal atom that is added, bare or in a complex, may bond to spectators, and not if one of its ligands is their like. Any other bond to one counts as another species, and so as another step. Whether such a layer would form, or last at a process's temperature, isn't tested here.", "the_layer_alone_in_rev-vdW-DF2": {"copies_by_their_bonds": {"H to 2 Ir": 6}}, "known_errors": ["Against 9 binding energies of H, O and small molecules on Ru, Rh and Ir, derived from measurements, the mean absolute error was 0.33 eV (29% of the mean size) in rev-vdW-DF2, 0.49 (43%) in r²SCAN+rVV10, 0.33 (29%) in optB88-vdW and 0.29 (25%) in RPBE. In rev-vdW-DF2, all of them were too strong. RPBE's error is mostly that of NH₃ and two alkanes, which it binds too weakly or not at all. In rev-vdW-DF2, 7 differences between them of over 0.2 eV (0.61 on average) were 25% off, and 100% had the right sign. So rev-vdW-DF2 missed our pass mark (0.2 eV and 25%, with differences under 50% off and 85% right in sign). Trends between faces are barely tested. No measured case had a halogen, a precursor or a large ligand, or was on Mo or a compound.", "That check is of clean faces. Among spectators only two values were checked, water's binding among O on Ru and CO's barrier to burning among O on Rh (with 0.44 of a layer, against the measured 0.5), and the mean absolute error was 0.18 eV (20% of the mean size) in rev-vdW-DF2, 0.33 (37%) in r²SCAN+rVV10, 0.18 (21%) in optB88-vdW and 0.27 (30%) in RPBE. These are too few for a pass.", "A lower arrangement may exist. A fragment that is no step's reactant has seldom had such a start.", "Of 161 random states and tops on covered faces, a search twice as long from another seed found one lower by over 0.1 eV for 29 (18%), by 1.12 eV at most, and only a higher one for 25. It found one for 1 of the 2 that had none.", "In 14 random cases with no spin in the narrower cells, VASP's r²SCAN+rVV10 gave the saddles' heights over their two ends within 0.008 eV of this program's on average (1.0% of their mean size), and 0.04 eV at worst."], "search": "The learned potential PET-MAD relaxed 68 starts, and then 32 changes to the lowest. Another learned potential relaxed the lowest again. DFT relaxed 5 of the proposed structures.", "reaction": "0.5 H2(g) → H*", "its_energy_eV": {"covered": {"rev-vdW-DF2": -0.43, "r²SCAN+rVV10": -0.58, "optB88-vdW": -0.36, "RPBE": -0.28, "range": "0.30 eV, 73% of their mean size (0.22 eV without RPBE)", "signs": "agree"}, "clean": {"rev-vdW-DF2": -0.77, "r²SCAN+rVV10": -0.91, "optB88-vdW": -0.71, "RPBE": -0.65}}, "rise_from_the_clean_face_eV": {"rev-vdW-DF2": 0.33, "r²SCAN+rVV10": 0.33, "optB88-vdW": 0.35, "RPBE": 0.37, "range": "0.04 eV, 12% of their mean size (0.02 eV without RPBE)", "signs": "agree"}, "in_rev-vdW-DF2": {"bonded": "H to 2 Ir", "bonded_on_the_clean_face": "H to 2 Ir", "bonds_to_the_slab_Å": {"H1–Ir(s)": [1.75, 1.82]}, "bader_charge_e": -0.08, "work_function_eV": {"the_layer_alone": 5.71, "with_it": 5.68}, "wavenumbers_cm-1": "542 881 1432", "to_the_nearest_spectators_Å": ["H1–H(l) 2.24", "H1–H(l) 2.24", "H1–H(l) 4.38"], "structure_Å": "H1 0.00 0.00 0.27; Ir(s) 0.35 0.43 -1.39; Ir(s) -1.14 -1.40 0.03; H(l) -2.04 -0.31 1.15; H(l) 0.10 -2.06 1.15; H(l) -4.01 1.56 1.09"}, "run_times": ["a search for a fragment's layers with the learned potential PET-MAD (98 atoms): 2,523 s on 16 vCPUs (AMD EPYC).", "anneals by molecular dynamics, and relaxations with a learned potential, and not DFT (78 atoms): 129 s on one shared H100.", "relaxations with a learned potential, and not DFT, 2 runs (78 to 79 atoms): 1 s each on one shared H100.", "rev-vdW-DF2 relaxation of a slab in our DFT code, 9 runs (78 to 79 atoms): 43 to 225 s each on 16 vCPUs (AMD EPYC, Intel Xeon).", "rev-vdW-DF2 single point on a slab in our DFT code, with a search for lower electronic states, 4 runs (78 to 79 atoms): 43 to 538 s each on 16 vCPUs (AMD EPYC, Intel Xeon).", "a search for a fragment's poses with the learned potential PET-MAD (73 atoms): 38 s on 16 vCPUs (AMD EPYC).", "a search for a fragment's poses among spectators with the learned potential PET-MAD (79 atoms): 191 s on 16 vCPUs (AMD EPYC).", "r²SCAN+rVV10 single point on a slab in our DFT code, with a search for lower electronic states, 2 runs (78 to 79 atoms): 127 to 453 s each on 16 vCPUs (AMD EPYC, Intel Xeon).", "optB88-vdW single point on a slab in our DFT code, with a search for lower electronic states, 2 runs (78 to 79 atoms): 36 to 57 s each on 16 vCPUs (AMD EPYC).", "RPBE single point on a slab in our DFT code, with a search for lower electronic states, 2 runs (78 to 79 atoms): 35 to 127 s each on 16 vCPUs (AMD EPYC, Intel Xeon).", "rev-vdW-DF2 force constants of an adsorbate by finite differences in our DFT code (79 atoms): 78 s on 16 vCPUs (AMD EPYC)."]}